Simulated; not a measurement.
{"formula": "Li8MnO6", "space_group": "R-3", "property": "effective masses", "method": {"name": "r²SCAN+U without spin–orbit coupling or phonons, as the bare bands' conductivity masses, averaged over each edge's carriers at 300 K", "program": "The DFT code and BoltzTraP2 26.3.1"}, "notes": ["A carrier's mass is the harmonic mean over directions.", "The distance to the next band is the least at one k-point, among the states within 0.1 eV of the edge.", "A density-of-states mass is that of one band with both spins which would hold as many carriers.", "The moments are held in their order, which a real crystal may have lost at 300 K. Another order, even of nearly the same energy, can halve or double a heavy mass.", "These masses can depend strongly on the U, and with the same U two codes differed by a quarter in one of our tests. Real carriers in such a crystal may hop as small polarons, which are left out.", "Coordinates of k are in the reciprocal axes of the conventional cell.", "The remaining notes are on the crystal's structure and ground state.", "In our tests on oxides, the gap in r²SCAN with a U missed measured ones by 0.5 eV on average, and was about as often too wide as too narrow.", "r²SCAN+U can choose the wrong magnetic order, or give one to a crystal that really has none."], "caution": "Some of these results are doubtful; see the notes after them.", "values": {"electron_mass_mₑ": 3.7, "electron_masses_by_direction_mₑ": {"in the ab plane": 3.8, "along c": 3.5}, "electron_density_of_states_mass_mₑ": 4.7, "effective_density_of_conduction_states_at_300_K_per_cm3": 2.5e+20, "conduction_bottom_at": "zone-boundary point k = (0, 0.5, 1)", "distance_to_the_next_conduction_band_of_its_spin_eV": 0.19, "distance_to_the_conduction_bottom_of_the_other_spin_eV": 1.08, "hole_mass_mₑ": 3.4, "hole_masses_by_direction_mₑ": {"in the ab plane": 7.1, "along c": 1.7}, "hole_density_of_states_mass_mₑ": 3.8, "effective_density_of_valence_states_at_300_K_per_cm3": 1.8e+20, "valence_top_at": "Γ", "distance_to_the_next_valence_band_of_its_spin_eV": 0.09, "distance_to_the_valence_top_of_the_other_spin_eV": 0.03}, "structure": {"cell": {"a": 5.301, "c": 14.654}, "sites": [["Li", "6c", 0, 0, 0.341], ["Li", "18f", 0.0182, 0.3724, 0.8828], ["Mn", "3a", 0, 0, 0], ["O", "18f", 0.0117, 0.3064, 0.0772]], "relaxed_in": "r²SCAN+U (U = 1.7 eV on Mn)", "starting_structure": "a calculated one from the Materials Project"}, "ground_state": {"method": "r²SCAN+U", "program": "dft", "energy_above_hull_meV_per_atom": 30, "magnetic_order": "ferromagnetic", "kind_of_order_is_decided_in_this_method": false}, "notes_on_the_results": {"notes": ["The remaining notes are on the crystal's structure and ground state.", "The magnetic order is undecided, since the lowest states are too close to rank with confidence.", "The gap depends on the order: in r²SCAN+U and on the same k-points, another state, with opposed spins and no net moment, has a gap that is 0.08 eV wider."], "on_the_method": {"known_error": "We have no test on magnets or on bands as narrow as its electrons' and holes', whose masses depend strongly on the functional and the U, and whose real carriers often hop as small polarons."}}, "run_times": {"this_property": ["r²SCAN+U single point with band energies, 5 runs (15 atoms, 400 k-points, spin-polarised): from 11 s (bands at 239 k-points) to 22 s (bands at 320 k-points) on 16 vCPUs, summing to 80 s.", "BoltzTraP2, band interpolation and Boltzmann transport (15 atoms, 12 bands, 578 irreducible k-points): 17 s on 4 vCPUs (AMD EPYC).", "Together these used 22 vCPU-minutes."]}}